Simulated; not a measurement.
{"formula": "Ni15PdSb4", "space_group": "P4/mmm", "property": "magnetic ground state among collinear orders", "method": {"name": "r²SCAN", "program": "dft", "known_error": "On metals of V to Ni other than oxides and halides in our tests, it told rightly whether a magnet has a net moment or is an antiferromagnet in 82 of 96, made strong magnets' net moments 14% too large on average, and gave moments to 13 of 22 that have no magnetic order. Its competing phases and elements may have used any of our builds. Put on one zero, their energies agreed within 0.13 meV per atom in nine of ten, but about one magnetic run in fifty ended in another state."}, "notes": ["The moments are spins alone, and a site's is that within a sphere whose radius is about 0.4 of its atom's shortest bond.", "A label such as Ni1 counts that element's sites, in the structure's order.", "The values with spin–orbit coupling rest on a further run, with no atom moved and the spins started along c. All the others leave it out.", "Moments that are too large can reverse the polarisation's sign, as they do in iron.", "In our tests r²SCAN made most magnetic metals' net moments too large, a few by over half. A weak moment can be several times too large, and even a large one may not be real."], "caution": "Some of these results are doubtful; see the notes after them.", "structure": {"cell": {"a": 3.682, "c": 18.296}, "sites": [["Ni", "1a", 0, 0, 0], ["Ni", "2e", 0, 0.5, 0.5], ["Ni", "2g", 0, 0, 0.2011], ["Ni", "2g", 0, 0, 0.4003], ["Ni", "4i", 0, 0.5, 0.0968], ["Ni", "4i", 0, 0.5, 0.2987], ["Pd", "1c", 0.5, 0.5, 0], ["Sb", "2h", 0.5, 0.5, 0.194], ["Sb", "2h", 0.5, 0.5, 0.3983]], "relaxed_in": "r²SCAN", "starting_structure": "a calculated one from the Alexandria database"}, "values": {"magnetic_order": "ferromagnetic", "kind_of_order_is_decided_in_this_method": false, "net_moment_μB_per_formula_unit": 1.82, "magnetisation_T": 0.086, "site_moments_μB": {"Ni1": 0.85, "Ni2": -0.03, "Ni3": -0.03, "Ni5": 0.41, "Ni6": -0.11, "Pd": 0.16}, "spin_polarisation_at_fermi_level_percent": -32, "with_spin_orbit": {"sizes_of_spin_moments_μB": {"Ni": {"from": 0.0, "to": 0.85}}, "net_spin_moment_μB_per_formula_unit": 1.82}, "without_it_on_the_same_k_points": {"sizes_of_spin_moments_μB": {"Ni": {"from": 0.0, "to": 0.85}}, "net_spin_moment_μB_per_formula_unit": 1.82}, "list_of_orders": [{"order": "spins opposed in none of the Ni1–Ni5 pairs at 2.55 Å, none of the Ni1–Ni1 pairs at 3.68 Å and all of the Ni5–Ni5 pairs at 14.76 Å", "energy_meV_per_magnetic_atom": -0.8}, {"order": "parallel spins", "energy_meV_per_magnetic_atom": 0}, {"order": "spins opposed in 1/3 of the Ni1–Ni5 pairs at 2.55 Å, half of the Ni1–Ni1 pairs at 3.68 Å and none of the Ni5–Ni5 pairs at 14.76 Å (0.2 to 0.9 μB on only 4/5 of the Ni)", "energy_meV_per_magnetic_atom": 49}]}, "ground_state": {"method": "r²SCAN", "program": "dft", "energy_above_hull_meV_per_atom": 64}, "notes_on_the_results": {"notes": ["By their coarse meshes of k-points, the list's energies can be several meV off.", "The polarisation is averaged over about 0.1 eV, and is negative since it favours the minority spin.", "The magnetic order is undecided, since the lowest states are too close to rank with confidence. One of them has opposed spins and no net moment, and the values are for another.", "No state is clearly lower than this one, of those found from 16 collinear starts. The list's distances and energies, per magnetic atom, are from rougher runs with fewer k-points, on the structure relaxed from parallel spins. With the full k-points, and relaxed only where that promised a gain, the best other state lies 1.1 meV per magnetic atom lower. That is so slight that parallel spins are shown by convention. The list leaves out further states, from +50 up. The atoms that count as magnetic here are 7% of the Ni."]}}